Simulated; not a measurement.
{"formula": "Cs2CoPd3F12", "space_group": "P-1", "property": "band gap", "method": {"name": "HSE06, without phonons or spin–orbit coupling", "program": "dft", "known_error": "In our tests on 44 magnetic insulators of 3d metals, HSE06 missed the measured gap, mostly an edge of absorption, by 0.7 eV on average, and was usually too wide."}, "notes": ["The least direct gap is taken within one spin.", "Coordinates of k are in the reciprocal axes of the conventional cell.", "The remaining notes are on the crystal's structure and ground state.", "The crystal's structure is within 0.1 Å of space group C2/m.", "r²SCAN+U can choose the wrong magnetic order, or give one to a crystal that really has none.", "With a U, an order of the d orbitals can distort a crystal far more than it really does."], "structure": {"cell": {"a": 7.335, "b": 7.494, "c": 7.534, "alpha": 63.75, "beta": 60.94, "gamma": 60.84}, "sites": [["Cs", "2i", 0.1074, 0.6267, 0.6264], ["Co", "1a", 0, 0, 0], ["Pd", "1d", 0.5, 0, 0], ["Pd", "1e", 0.5, 0.5, 0], ["Pd", "1f", 0.5, 0, 0.5], ["F", "2i", 0.1526, 0.0865, 0.0833], ["F", "2i", 0.1866, 0.6888, 0.0769], ["F", "2i", 0.1902, 0.0734, 0.6889], ["F", "2i", 0.4084, 0.9288, 0.338], ["F", "2i", 0.4116, 0.3248, 0.3245], ["F", "2i", 0.4123, 0.3395, 0.9242]], "relaxed_in": "r²SCAN+U (U = 2.3 eV on Co)", "starting_structure": "a calculated one from the Alexandria database"}, "values": {"band_gap_eV": 1.99, "gap_type": "between opposite spins", "valence_top_at": "zone-boundary point k = (0, 0.5, 0.5)", "conduction_bottom_at": "zone-boundary point k = (0, 0.5, 0.5)", "least_direct_gap_eV": 2.03, "least_direct_gap_at": "zone-boundary point k = (0.5, 0, 0)", "sizes_of_the_largest_moments_within_atomic_spheres_μB": {"Co": 2.62, "Pd": 1.43, "F": 0.1}}, "ground_state": {"method": "r²SCAN+U", "program": "dft", "energy_above_hull_meV_per_atom": 20, "band_gap_eV": 0.75, "magnetic_order": "ferrimagnetic"}, "notes_on_the_results": {"notes": ["The valence top is in the minority spin, and the conduction bottom in the other.", "The remaining notes are on the crystal's structure and ground state.", "The crystal's relaxation began in space group R-3m with 18 atoms in the primitive cell, and didn't keep that symmetry."]}, "run_times": {"this_property": ["HSE06 single point with band energies (18 atoms, 3×3×3 k-mesh, bands at 8 k-points, spin-polarised): 2.1 min on 16 vCPUs (Intel Xeon)."]}}